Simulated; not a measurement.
{"formula": "Lu3Y13O24", "space_group": "C2", "property": "electric field gradients and quadrupole couplings", "method": {"name": "r²SCAN", "program": "dft", "known_error": "In our tests on 74 crystals, 83 quadrupole couplings of various elements lay typically 10% from the measured ones, and within 25% four times in five, though small ones can be far off."}, "notes": ["The gradients are for atoms at rest. Vzz is the tensor's principal value of largest size. A coupling is the size of eQVzz/h, for the isotope's tabulated quadrupole moment Q (Stone, IAEA, INDC(NDS)-0833, 2021). A site's number counts its element's sites in the structure's order.", "Spin–orbit coupling is left out, which can move the gradients at and beside Lu. In our tests it moved some heavy elements' by next to nothing, and Bi's in Bi₂Se₃ by over half.", "The remaining notes are on the crystal's structure and ground state.", "The gap in r²SCAN is typically 20 to 30% too narrow, by our tests."], "caution": "Some of these results are doubtful; see the notes after them.", "values": {"sites": {"Lu1": {"Vzz_1e21_V_per_m2": -14.2, "asymmetry": 0.45, "isotope": "175Lu", "quadrupole_coupling_size_MHz": 1195, "highest_NQR_line_MHz": 251}, "Lu2": {"Vzz_1e21_V_per_m2": -12.0, "asymmetry": 0.28, "isotope": "175Lu", "quadrupole_coupling_size_MHz": 1009, "highest_NQR_line_MHz": 215}, "Y1": {"Vzz_1e21_V_per_m2": -6.94, "asymmetry": 0.32}, "Y2": {"Vzz_1e21_V_per_m2": -6.91, "asymmetry": 0.33}, "Y3": {"Vzz_1e21_V_per_m2": -6.53, "asymmetry": 0.43}, "Y4": {"Vzz_1e21_V_per_m2": -6.36, "asymmetry": 0.5}, "Y5": {"Vzz_1e21_V_per_m2": -6.22, "asymmetry": 0.34}, "Y6": {"Vzz_1e21_V_per_m2": -6.34, "asymmetry": 0.5}, "Y7": {"Vzz_1e21_V_per_m2": 12.0, "asymmetry": 0.05}, "Y8": {"Vzz_1e21_V_per_m2": 12.4, "asymmetry": 0.11}, "O1": {"Vzz_1e21_V_per_m2": 1.19, "asymmetry": 0.84, "Vzz_axis": "at 74° to its shortest bond (to Lu)", "isotope": "17O", "quadrupole_coupling_size_MHz": 0.737, "highest_NQR_line_MHz": 0.2}, "O2": {"Vzz_1e21_V_per_m2": 1.32, "asymmetry": 0.67, "Vzz_axis": "at 76° to its shortest bond (to Y)", "isotope": "17O", "quadrupole_coupling_size_MHz": 0.817, "highest_NQR_line_MHz": 0.228}, "O3": {"Vzz_1e21_V_per_m2": 1.13, "asymmetry": 0.96, "Vzz_axis": "at 77° to its shortest bond (to Y)", "isotope": "17O", "quadrupole_coupling_size_MHz": 0.698, "highest_NQR_line_MHz": 0.186}, "O4": {"Vzz_1e21_V_per_m2": 1.15, "asymmetry": 0.91, "Vzz_axis": "at 78° to its shortest bond (to Y)", "isotope": "17O", "quadrupole_coupling_size_MHz": 0.71, "highest_NQR_line_MHz": 0.19}, "O5": {"Vzz_1e21_V_per_m2": 1.31, "asymmetry": 0.71, "Vzz_axis": "at 79° to its shortest bond (to Y)", "isotope": "17O", "quadrupole_coupling_size_MHz": 0.809, "highest_NQR_line_MHz": 0.225}, "O6": {"Vzz_1e21_V_per_m2": 1.38, "asymmetry": 0.49, "Vzz_axis": "at 77° to its shortest bond (to Y)", "isotope": "17O", "quadrupole_coupling_size_MHz": 0.857, "highest_NQR_line_MHz": 0.246}, "O7": {"Vzz_1e21_V_per_m2": 1.61, "asymmetry": 0.46, "Vzz_axis": "at 25° to its shortest bond (to Lu)", "isotope": "17O", "quadrupole_coupling_size_MHz": 0.997, "highest_NQR_line_MHz": 0.288}, "O8": {"Vzz_1e21_V_per_m2": 1.64, "asymmetry": 0.48, "Vzz_axis": "at 26° to its shortest bond (to Lu)", "isotope": "17O", "quadrupole_coupling_size_MHz": 1.01, "highest_NQR_line_MHz": 0.292}, "O9": {"Vzz_1e21_V_per_m2": 1.43, "asymmetry": 0.49, "Vzz_axis": "at 78° to its shortest bond (to Y)", "isotope": "17O", "quadrupole_coupling_size_MHz": 0.883, "highest_NQR_line_MHz": 0.254}, "O10": {"Vzz_1e21_V_per_m2": 1.56, "asymmetry": 0.78, "Vzz_axis": "at 71° to its shortest bond (to Lu)", "isotope": "17O", "quadrupole_coupling_size_MHz": 0.967, "highest_NQR_line_MHz": 0.265}, "O11": {"Vzz_1e21_V_per_m2": 1.38, "asymmetry": 0.65, "Vzz_axis": "at 77° to its shortest bond (to Y)", "isotope": "17O", "quadrupole_coupling_size_MHz": 0.853, "highest_NQR_line_MHz": 0.239}, "O12": {"Vzz_1e21_V_per_m2": 1.25, "asymmetry": 0.94, "Vzz_axis": "at 73° to its shortest bond (to Lu)", "isotope": "17O", "quadrupole_coupling_size_MHz": 0.773, "highest_NQR_line_MHz": 0.206}}}, "structure": {"cell": {"a": 14.93, "b": 10.558, "c": 10.562, "beta": 134.95}, "sites": [["Lu", "2a", 0, 0, 0], ["Lu", "4c", 0.2496, 0.0335, 0.5321], ["Y", "2a", 0, 0.502, 0], ["Y", "2b", 0, 0.0647, 0.5], ["Y", "2b", 0, 0.5656, 0.5], ["Y", "4c", 0.0315, 0.2825, 0.7822], ["Y", "4c", 0.033, 0.7838, 0.2826], ["Y", "4c", 0.2493, 0.0328, 0.0323], ["Y", "4c", 0.2483, 0.2821, 0.2506], ["Y", "4c", 0.2503, 0.784, 0.2519], ["O", "4c", 0.1067, 0.1515, 0.0104], ["O", "4c", 0.1088, 0.4128, 0.7073], ["O", "4c", 0.1105, 0.6533, 0.2095], ["O", "4c", 0.1107, 0.9132, 0.5118], ["O", "4c", 0.1187, 0.8817, 0.9805], ["O", "4c", 0.1209, 0.6857, 0.7612], ["O", "4c", 0.1217, 0.1824, 0.4787], ["O", "4c", 0.1215, 0.3848, 0.2653], ["O", "4c", 0.1516, 0.1425, 0.7814], ["O", "4c", 0.151, 0.9285, 0.2814], ["O", "4c", 0.1516, 0.4231, 0.0222], ["O", "4c", 0.1528, 0.6403, 0.5207]], "relaxed_in": "r²SCAN", "starting_structure": "a guess, made by putting other elements into another crystal's structure, and relaxing or resizing it with learned potentials"}, "ground_state": {"method": "r²SCAN", "program": "dft", "energy_above_hull_meV_per_atom": 2, "magnetic_order": "none"}, "notes_on_the_results": {"notes": ["By Löwdin's projections, O10's p orbital along the axis of Vzz holds 1.66 electrons, and the two across it 1.68 each on average; O7's p orbital along the axis of Vzz holds 1.67 electrons, and the two across it 1.68 each on average; O8's p orbital along the axis of Vzz holds 1.67 electrons, and the two across it 1.68 each on average. These counts move charge from anions to cations, so they compare only between sites with like neighbours, and to about 0.03 electron. In our tests an imbalance of under 0.2 electron followed the gradient poorly.", "Where the asymmetry is near 1, Vzz's sign and axis say little."]}, "run_times": {"this_property": ["r²SCAN single point with electric field gradients (40 atoms, 4×4×4 k-mesh): 35 s on 16 vCPUs (AMD EPYC).", "r²SCAN single point (40 atoms, 4×4×4 k-mesh): 51 s on 16 vCPUs (AMD EPYC).", "Together these used 23 vCPU-minutes."]}}